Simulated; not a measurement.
{"formula": "Y2AuAl", "space_group": "P4/mmm", "property": "Mössbauer parameters", "of": {"nucleus": "197Au"}, "method": {"name": "r²SCAN", "program": "dft", "known_error": "Those of linear gold(I) were 11 to 38% too small, and those of square-planar gold(III) up to 1.9 mm/s off, most of all where the measured one is near zero."}, "notes": ["Spin–orbit coupling is left out, which can move the gradients at and beside Au. In our tests it moved some heavy elements' by next to nothing, and Bi's in Bi₂Se₃ by over half.", "The line was fitted to shifts from −1.47 to +2.45 mm/s, so one outside that range may be further off."], "values": {"sites": {"Au": {"isomer_shift_mm_per_s": null, "quadrupole_splitting_mm_per_s": 0.54, "Vzz_1e21_V_per_m2": 5.13, "asymmetry": 0, "Vzz_axis": "along c"}}}, "structure": {"cell": {"a": 5.118, "c": 3.599}, "sites": [["Y", "2e", 0, 0.5, 0.5], ["Au", "1a", 0, 0, 0], ["Al", "1c", 0.5, 0.5, 0]], "relaxed_in": "r²SCAN", "starting_structure": "a calculated one from the Alexandria database"}, "ground_state": {"method": "r²SCAN", "program": "dft", "energy_above_hull_meV_per_atom": 88, "magnetic_order": "none"}, "notes_on_the_results": {"notes": ["The parameters are for atoms at rest. Velocities are for the γ ray of 77.3 keV. The splitting has the sign of eQVzz, for the ground level's tabulated quadrupole moment Q of +547 mb (Stone, IAEA, INDC(NDS)-0833, 2021).", "At Au the isomer shift comes out as +5.08 mm/s.", "By Löwdin's projections in the DFT code, Au's d orbitals hold 9.59 electrons, and dxy + dx²−y² − (dxz + dyz)/2 − dz² is +0.01, with z along the axis of Vzz. These counts move charge from anions to cations, so they compare only between sites with like neighbours, and to about 0.03 electron. A positive imbalance makes Vzz more positive, but uneven p orbitals, which aren't counted, often outweigh it.", "The isomer shift is against a source in Pt, from the density at the nucleus by a straight line that is fitted to the measured shifts of 12 sites. It misses those by nearly a fifth of their range, so the shift isn't given as a value.", "The remaining notes are on the crystal's structure and ground state.", "Another structure of this formula, one from Alexandria in space group Amm2, lies 57 meV per atom below the crystal."]}, "run_times": {"this_property": ["r²SCAN single point with electric field gradients (4 atoms, 10,752 k-points): 2.1 min on 4 vCPUs (Intel Xeon).", "r²SCAN single point with electric field gradients on a coarser k-mesh as a check (4 atoms, 4,096 k-points): 24 s on 4 vCPUs (Intel Xeon).", "r²SCAN single point (4 atoms, 2,106 k-points): 7 s on 4 vCPUs (AMD EPYC).", "Together these used 11 vCPU-minutes."]}}